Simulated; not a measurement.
{"series": "Hf adatoms at steps of Pd", "what_changes": "the step", "about": "These values are gathered from the members' own records, and the series may have further members that aren't given here. A pair of members is compared in the methods that have both. The methods disagree on it if two put it in opposite orders, each by more than any stated margin, and it's otherwise too close to tell if one is within that margin. Signs are counted likewise. A percentage is null where the mean size is within the margin. Agreement between methods doesn't show that they're right.", "quantities": [{"quantity": "barrier for hopping along the step's foot, in eV", "methods_and_checks": ["Plane-wave PAW in the DFT code. Sites and paths were searched on a learned potential that was corrected to each member's first method, and were converged in every semilocal one, while any hybrid's values are single points. The steps lie only four to six rows apart, and wider terraces weren't tried. That, the slab's thinness and its k-mesh can each move a small value by a large part of itself. A barrier for hopping is the highest saddle on the lowest route that was found from the adatom's lowest site to a copy of it, less that site's energy. Against 5 measured barriers along steps, r²SCAN+rVV10's median error is 35% (0.27 eV), and against 10 measured Ehrlich–Schwoebel barriers it is 0.15 eV (120% of their mean size), with 0.68 eV the worst. PBEsol's are 39% and 136%, and RPBE's 30% and 98%. Always guessing the median measured value would err by 18% and 0.05 eV (44%), so both miss our marks. It was noticed afterwards that one measured descent probably counts from a trap at the step's brink. Counted so, r²SCAN+rVV10's median error falls to 0.10 eV (85%), which still misses. Real steps have kinks, at which descent can be easier."], "members": [{"member": "a B step (with a triangular microfacet) of Pd(111)", "note": "Its own record lists a doubt, and the adatom is only metastable on the surface.", "PBEsol": 0.456, "r²SCAN+rVV10": 0.501, "RPBE": 0.3}, {"member": "a close-packed step of Pd(100)", "note": "Its own record lists a doubt, and the adatom is only metastable on the surface.", "PBEsol": 0.76, "r²SCAN+rVV10": 0.767, "RPBE": 0.705}, {"member": "an A step (with a square microfacet) of Pd(111)", "note": "Its own record lists a doubt, and the adatom is only metastable on the surface.", "PBEsol": 0.633, "r²SCAN+rVV10": 0.618, "RPBE": 0.604}], "agreement": {"margin": 0.02, "all methods": {"on_each_member's_sign": {"agree": 3, "disagree": 0}, "on_each_pair's_order": {"agree": 3, "disagree": 0}}, "r²SCAN+rVV10 against PBEsol": {"on_each_member's_sign": {"agree": 3, "disagree": 0}, "on_each_pair's_order": {"agree": 3, "disagree": 0}, "mean_difference": 0.0123, "mean_absolute_difference_as_percent_of_the_mean_size": 3.6, "mean_absolute_difference_in_changes_between_members_as_percent_of_their_mean_size": 19.7}, "RPBE against PBEsol": {"on_each_member's_sign": {"agree": 3, "disagree": 0}, "on_each_pair's_order": {"agree": 3, "disagree": 0}, "mean_difference": -0.08, "mean_absolute_difference_as_percent_of_the_mean_size": 13.0, "mean_absolute_difference_in_changes_between_members_as_percent_of_their_mean_size": 41.8}}}, {"quantity": "Ehrlich–Schwoebel barrier, by a hop, in eV", "methods_and_checks": ["Plane-wave PAW in the DFT code. Sites and paths were searched on a learned potential that was corrected to each member's first method, and were converged in every semilocal one, while any hybrid's values are single points. The steps lie only four to six rows apart, and wider terraces weren't tried. That, the slab's thinness and its k-mesh can each move a small value by a large part of itself. An Ehrlich–Schwoebel barrier is the descent's saddle less that of the terrace's hop. Against 5 measured barriers along steps, r²SCAN+rVV10's median error is 35% (0.27 eV), and against 10 measured Ehrlich–Schwoebel barriers it is 0.15 eV (120% of their mean size), with 0.68 eV the worst. PBEsol's are 39% and 136%, and RPBE's 30% and 98%. Always guessing the median measured value would err by 18% and 0.05 eV (44%), so both miss our marks. It was noticed afterwards that one measured descent probably counts from a trap at the step's brink. Counted so, r²SCAN+rVV10's median error falls to 0.10 eV (85%), which still misses. Real steps have kinks, at which descent can be easier."], "members": [{"member": "a B step (with a triangular microfacet) of Pd(111)", "note": "Its own record lists a doubt, and the adatom is only metastable on the surface.", "PBEsol": 1.268, "r²SCAN+rVV10": 1.332, "RPBE": 1.197}, {"member": "a close-packed step of Pd(100)", "note": "Its own record lists a doubt, and the adatom is only metastable on the surface.", "PBEsol": 0.824, "r²SCAN+rVV10": 0.926, "RPBE": 0.778}, {"member": "an A step (with a square microfacet) of Pd(111)", "note": "Its own record lists a doubt, and the adatom is only metastable on the surface.", "PBEsol": 1.269, "r²SCAN+rVV10": 1.391, "RPBE": 1.228}], "agreement": {"margin": 0.02, "all methods": {"on_each_member's_sign": {"agree": 3, "disagree": 0}, "on_each_pair's_order": {"agree": 2, "disagree": 0, "too_close_to_tell": 1}}, "r²SCAN+rVV10 against PBEsol": {"on_each_member's_sign": {"agree": 3, "disagree": 0}, "on_each_pair's_order": {"agree": 2, "disagree": 0, "too_close_to_tell": 1}, "mean_difference": 0.096, "mean_absolute_difference_as_percent_of_the_mean_size": 8.6, "mean_absolute_difference_in_changes_between_members_as_percent_of_their_mean_size": 13.0}, "RPBE against PBEsol": {"on_each_member's_sign": {"agree": 3, "disagree": 0}, "on_each_pair's_order": {"agree": 2, "disagree": 0, "too_close_to_tell": 1}, "mean_difference": -0.0527, "mean_absolute_difference_as_percent_of_the_mean_size": 4.7, "mean_absolute_difference_in_changes_between_members_as_percent_of_their_mean_size": 6.7}}}, {"quantity": "Ehrlich–Schwoebel barrier, by exchange, in eV", "methods_and_checks": ["Plane-wave PAW in the DFT code. Sites and paths were searched on a learned potential that was corrected to each member's first method, and were converged in every semilocal one, while any hybrid's values are single points. The steps lie only four to six rows apart, and wider terraces weren't tried. That, the slab's thinness and its k-mesh can each move a small value by a large part of itself. An Ehrlich–Schwoebel barrier is the descent's saddle less that of the terrace's hop. Against 5 measured barriers along steps, r²SCAN+rVV10's median error is 35% (0.27 eV), and against 10 measured Ehrlich–Schwoebel barriers it is 0.15 eV (120% of their mean size), with 0.68 eV the worst. PBEsol's are 39% and 136%, and RPBE's 30% and 98%. Always guessing the median measured value would err by 18% and 0.05 eV (44%), so both miss our marks. It was noticed afterwards that one measured descent probably counts from a trap at the step's brink. Counted so, r²SCAN+rVV10's median error falls to 0.10 eV (85%), which still misses. Real steps have kinks, at which descent can be easier."], "members": [{"member": "a B step (with a triangular microfacet) of Pd(111)", "note": "Its own record lists a doubt, and the adatom is only metastable on the surface.", "PBEsol": -0.013, "r²SCAN+rVV10": 0.029, "RPBE": -0.003}, {"member": "a close-packed step of Pd(100)", "note": "Its own record lists a doubt, and the adatom is only metastable on the surface.", "PBEsol": -1.007, "r²SCAN+rVV10": -1.083, "RPBE": -1.097}, {"member": "an A step (with a square microfacet) of Pd(111)", "note": "Its own record lists a doubt, and the adatom is only metastable on the surface.", "PBEsol": 0.133, "r²SCAN+rVV10": 0.174, "RPBE": 0.114}], "agreement": {"margin": 0.02, "all methods": {"on_each_member's_sign": {"agree": 2, "disagree": 0, "too_close_to_tell": 1}, "on_each_pair's_order": {"agree": 3, "disagree": 0}}, "r²SCAN+rVV10 against PBEsol": {"on_each_member's_sign": {"agree": 2, "disagree": 0, "too_close_to_tell": 1}, "on_each_pair's_order": {"agree": 3, "disagree": 0}, "mean_difference": 0.00233, "mean_absolute_difference_as_percent_of_the_mean_size": 13.8, "mean_absolute_difference_in_changes_between_members_as_percent_of_their_mean_size": 10.4}, "RPBE against PBEsol": {"on_each_member's_sign": {"agree": 2, "disagree": 0, "too_close_to_tell": 1}, "on_each_pair's_order": {"agree": 3, "disagree": 0}, "mean_difference": -0.033, "mean_absolute_difference_as_percent_of_the_mean_size": 10.3, "mean_absolute_difference_in_changes_between_members_as_percent_of_their_mean_size": 8.8}}}, {"quantity": "energy at the step's foot, from the terrace, in eV", "methods_and_checks": ["Plane-wave PAW in the DFT code. Sites and paths were searched on a learned potential that was corrected to each member's first method, and were converged in every semilocal one, while any hybrid's values are single points. The steps lie only four to six rows apart, and wider terraces weren't tried. That, the slab's thinness and its k-mesh can each move a small value by a large part of itself. It is negative where the step's foot binds the adatom more strongly than the terrace does. It wasn't checked against measurements."], "members": [{"member": "a B step (with a triangular microfacet) of Pd(111)", "note": "Its own record lists a doubt, and the adatom is only metastable on the surface.", "PBEsol": -1.335, "RPBE": -1.233}, {"member": "a close-packed step of Pd(100)", "note": "Its own record lists a doubt, and the adatom is only metastable on the surface.", "PBEsol": -0.686, "r²SCAN+rVV10": -0.657, "RPBE": -0.582}, {"member": "an A step (with a square microfacet) of Pd(111)", "note": "Its own record lists a doubt, and the adatom is only metastable on the surface.", "PBEsol": -1.44, "r²SCAN+rVV10": -1.484, "RPBE": -1.3}]}, {"quantity": "adsorption energy at the step's foot, in eV", "methods_and_checks": ["Plane-wave PAW in the DFT code. Sites and paths were searched on a learned potential that was corrected to each member's first method, and were converged in every semilocal one, while any hybrid's values are single points. The steps lie only four to six rows apart, and wider terraces weren't tried. That, the slab's thinness and its k-mesh can each move a small value by a large part of itself. An adsorption energy is from the clean slab and the free atom, and is negative where the atom binds. Against 26 measured adsorption energies of metal atoms, nearly all on metals, r²SCAN+rVV10's median error is 26% (0.53 eV; always guessing the measured median gives 15%), and it binds too strongly in 21. That misses our mark of 10%."], "members": [{"member": "a B step (with a triangular microfacet) of Pd(111)", "note": "Its own record lists a doubt, and the adatom is only metastable on the surface.", "PBEsol": -9.459, "r²SCAN+rVV10": -9.024, "RPBE": -7.935}, {"member": "a close-packed step of Pd(100)", "note": "Its own record lists a doubt, and the adatom is only metastable on the surface.", "PBEsol": -9.602, "r²SCAN+rVV10": -9.157, "RPBE": -8.069}, {"member": "an A step (with a square microfacet) of Pd(111)", "note": "Its own record lists a doubt, and the adatom is only metastable on the surface.", "PBEsol": -9.574, "r²SCAN+rVV10": -9.11, "RPBE": -8.044}], "agreement": {"margin": 0.02, "all methods": {"on_each_member's_sign": {"agree": 3, "disagree": 0}, "on_each_pair's_order": {"agree": 3, "disagree": 0}}, "r²SCAN+rVV10 against PBEsol": {"on_each_member's_sign": {"agree": 3, "disagree": 0}, "on_each_pair's_order": {"agree": 3, "disagree": 0}, "mean_difference": 0.448, "mean_absolute_difference_as_percent_of_the_mean_size": 4.7, "mean_absolute_difference_in_changes_between_members_as_percent_of_their_mean_size": 20.3}, "RPBE against PBEsol": {"on_each_member's_sign": {"agree": 3, "disagree": 0}, "on_each_pair's_order": {"agree": 3, "disagree": 0}, "mean_difference": 1.53, "mean_absolute_difference_as_percent_of_the_mean_size": 16.0, "mean_absolute_difference_in_changes_between_members_as_percent_of_their_mean_size": 6.3}}}]}